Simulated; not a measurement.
{"formula": "Sr2TeO5", "space_group": "Cmcm", "property": "Bader charges", "method": {"name": "r²SCAN, with Bader's analysis of the density", "program": "our DFT code", "known_error": "In our tests on over 100 crystals, our DFT code's and VASP's mean charges of an element differed by 0.01 e in the median, and by about 0.3 e at most, in perchlorates, where our DFT code's match a calculation with all the electrons."}, "notes": ["A Bader charge is not an oxidation state: in a salt it's usually smaller, and in an alloy it also counts how the atoms share the space.", "Our own script averages the atoms' charges, and gives any maximum of the density on a bond between two like atoms of a non-metal or metalloid to those atoms.", "The values leave out spin–orbit coupling.", "The remaining notes are on the crystal's structure and ground state.", "The gap in r²SCAN is typically 20 to 30% too narrow, by our tests."], "structure": {"cell": {"a": 4.074, "b": 12.224, "c": 10.902}, "sites": [["Sr", "8f", 0, 0.1398, 0.0753], ["Te", "4c", 0, 0.841, 0.25], ["O", "4c", 0, 0.3123, 0.25], ["O", "8f", 0, 0.0513, 0.627], ["O", "8f", 0, 0.2674, 0.6211]], "relaxed_in": "r²SCAN", "starting_structure": "a calculated one from the Alexandria database"}, "values": {"mean_charges_e": {"Sr": 1.63, "Te": 3.38, "O": -1.33}, "mean_basin_volumes_Å3": {"Sr": 18.8, "Te": 9.1, "O": 17.3}}, "ground_state": {"method": "r²SCAN", "program": "our DFT code", "energy_above_hull_meV_per_atom": 120, "magnetic_order": "none"}, "run_times": {"this_property": ["Our DFT code, r²SCAN single point with Bader charges (16 atoms, 162 k-points): 28 s on 4 vCPUs (AMD EPYC)."]}}